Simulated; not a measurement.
{"step": "MoO2Br2* + SiCl3* → MoO2Br* + SiBrCl3*", "face": "tetragonal MoSi₂(112)", "about": "Part of a network of reactions for the thermal atomic layer deposition of MoSi2 on itself. The slab was cut from the crystal at rev-vdW-DF2's lattice (a = 3.215, c = 7.867 Å), and is 8.3 Å thick, with its lowest 57% of atoms held and Si outermost. In rev-vdW-DF2 it had the lowest surface energy of 19 endings of 9 low-index faces that aren't polar, each in its smallest cell, at chemical potentials midway between those of the film's equilibria with its two neighbouring solids. In rev-vdW-DF2's tests of this slab with Cl, CO and an adatom, a finer k-mesh than the energies' moved an energy of adsorption by up to 0.02 eV (1.8%), a wider cell (where the site was the same) by 0.03 eV (2.3%), and more held layers by 0.09 eV (7.4%), where the percentages are of those energies' mean size. Its outer atoms shift off their symmetric places, in patterns that lie within 0.02 eV a cell of one another. The film is taken to be this form of the crystal, though it may grow in another, or be amorphous.", "method": "Plane-wave PAW DFT in our DFT code. rev-vdW-DF2 made the structures and vibrations, from starts that learned potentials proposed, and r²SCAN+rVV10, optB88-vdW and RPBE are single points on those structures. optB88-vdW is close kin to rev-vdW-DF2, so their agreement shows little, and RPBE has no dispersion, so it binds large fragments too weakly. A star marks what is adsorbed. Each fragment is alone in its cell on a clean face, where a film that grows is crowded and rough. Energies are electronic, with no zero-point energy unless they say so. The slab is Mo24Si60, with its lowest 48 atoms held, in a cell of 1.24 nm² by 25 Å, with a dipole correction. Its k-mesh is 2×2 shifted for structures and 3×3 for energies, which are extrapolated from a Gaussian smearing of 0.2 eV. Each energy had a search for lower electronic states. rev-vdW-DF2's also tested for a magnet, and the other methods have spin only where it found one. Wavenumbers are with the slab held still, so by the reduced mass the stretch of a bond to one of its atoms is too low, by up to about half where that atom is much the lighter. Reactants and products are each at their lowest found, and apart, from runs that aren't among those timed here. For a metal complex that any cycle doses, a whole silane, H2, O2, O3 and N2O, that is only among the forms in which it lands from the gas. Atoms count as bonded within 1.22 times the sum of their covalent radii plus 0.1 Å, and hollows of different stacking aren't told apart.", "search": "The learned potential PET-MAD began 18 scans and 40 guesses with the bonds half made, and refined the lowest, which it also tried at 24 other places. Another learned potential climbed from 32 copies of the lowest tops. DFT tried 3 of the lowest paths, and a lower one may exist. Moves between sites and conformers are taken to be faster than the step. One calculator jumped between all these structures, which is the likely cause of any warning on its trajectory's energy.", "known_errors": ["Against 15 barriers of small molecules on Ru, Rh, Ir and NiAl, derived from measurements (three are those of functionals that match molecular beams, one of them RPBE), the mean absolute error was 0.41 eV (46% of the mean size) in rev-vdW-DF2, 0.50 (55%) in r²SCAN+rVV10, 0.35 (39%) in optB88-vdW and 0.16 (18%) in RPBE. On average rev-vdW-DF2 put the 7 from the gas 0.56 eV (77%) too low, the 5 splittings on the surface 0.29 eV (31%) too low and the 3 recombinations 0.28 eV (22%) too high. In rev-vdW-DF2, 29 differences between them of over 0.2 eV (0.87 on average) were 58% off, and 86% had the right sign. So rev-vdW-DF2 missed our pass mark (0.2 eV and 25%, with differences under 50% off and 85% right in sign). RPBE met it. Trends between faces are barely tested. No measured case had a halogen, a precursor or a large ligand, or was on Mo or a silicide.", "In all 26 whole reactions that were checked against tabulated enthalpies (of metal halides, carbonyls and RuO₄), all four methods put the way from the gaseous precursor to the film too far uphill, by a mean 1.6 to 1.9 eV a molecule (47% to 57% of the mean size). Their spread doesn't show this error, and how it's shared among the steps is unknown.", "A random 162 steps were searched again on PET-MAD alone, about three times as hard and from another seed. In rev-vdW-DF2 its top was over 0.1 eV lower (about 14% of a typical barrier) in 24, and that much higher in 11. Only 10 of the lower ones were converged saddles that lead to the products, and those were at most 0.5 eV lower.", "As a test of the program alone, VASP made r²SCAN+rVV10 single points on the same structures for 1099 steps of smaller fragments without spin. Its barriers differed from our DFT code's by a mean 0.004 eV (0.6% of their mean size), and by at most 0.03."], "outcome": "The top is a saddle that was converged on DFT's forces, with a negative curvature along its mode. DFT relaxations from its two sides gave the structures before and after it. Those could stop at 0.05 eV/Å, so either may be a shelf and no true minimum. The Mo–Br distance is already 3.28 Å in the minimum before this saddle, which is past what counts as a bond. DFT also followed that first stretch, and its top lies 0.57 eV lower in rev-vdW-DF2, though that is no converged saddle.", "top_above_the_reactants_eV": {"r²SCAN+rVV10": 0.95, "optB88-vdW": 0.81, "RPBE": 1.0}, "reaction_energy_eV": {"rev-vdW-DF2": 0.46, "r²SCAN+rVV10": 0.34, "optB88-vdW": 0.53, "RPBE": 0.09, "range": "0.44 eV, 124% of their mean size (0.19 eV without RPBE)", "signs": "agree"}, "rates": {"about": "By transition-state theory, at kT/h over the highest in free energy of the top and the two sides, with no tunnelling, diffusion or count of equivalent paths. Where two fragments meet, a constant is per site, and is to be multiplied by both coverages. The adsorbate's atoms vibrate harmonically on a rigid slab, with imaginary modes and those under 50 cm⁻¹ raised to that, which understates the entropy of what is loosely bound.", "°C": [200, 300, 400], "forward": {"rev-vdW-DF2_zero_point_change_to_the_top_eV": -0.02, "rev-vdW-DF2_prefactor_over_the_top_at_300_°C_per_s": "2.8e+12", "log10_rate_constant_per_s": {"rev-vdW-DF2": [3.9, 5.4, 6.5], "r²SCAN+rVV10": [2.5, 4.3, 5.5], "optB88-vdW": [4.0, 5.5, 6.6], "RPBE": [2.0, 3.8, 5.1], "range": [2.0, 1.7, 1.5], "range_without_RPBE": [1.5, 1.2, 1.1]}}, "backward": {"rev-vdW-DF2_zero_point_change_to_the_top_eV": -0.03, "rev-vdW-DF2_prefactor_over_the_top_at_300_°C_per_s": "1.9e+12", "log10_rate_constant_per_s": {"rev-vdW-DF2": [8.7, 9.3, 9.8], "r²SCAN+rVV10": [6.0, 7.1, 7.9], "optB88-vdW": [9.5, 10.1, 10.4], "RPBE": [2.8, 4.5, 5.7], "range": [6.7, 5.6, 4.7], "range_without_RPBE": [3.5, 3.0, 2.5]}}}, "in_rev-vdW-DF2": {"apart": {"MoO2Br2*": "Mo to 1 Mo and 3 Si; Br to 1 Si; O to 1 Si (×2)", "SiCl3*": "Si to 1 Si", "MoO2Br*": "Mo to 2 Mo and 5 Si; O to 1 Si (×2)", "SiBrCl3*": "no bond to the slab"}, "along_the_path": {"before": {"eV_against_the_top_on_the_structures_mesh": -0.57, "parting_Mo1–Br3_Å": 3.28, "forming_Br3–Si7_Å": 3.76, "bonded": "Mo to 1 Mo and 3 Si; Br to 1 Si; O to 1 Si (×2); Si to 1 Si"}, "top": {"eV_against_the_top_on_the_structures_mesh": 0.0, "parting_Mo1–Br3_Å": 3.6, "forming_Br3–Si7_Å": 2.72, "bonded": "Mo to 1 Mo and 3 Si; Br to 1 Si; O to 1 Si (×2); Si to 1 Si; Cl to 1 Si"}, "after": {"eV_against_the_top_on_the_structures_mesh": -0.61, "parting_Mo1–Br3_Å": 3.89, "forming_Br3–Si7_Å": 2.26, "bonded": "Mo to 1 Mo and 3 Si; O to 1 Si (×2); Si to 1 Si; Cl to 1 Si"}}, "at_the_top": {"bonds_to_the_slab_Å": {"Mo1–Mo(s)": [2.53], "Mo1–Si(s)": [2.56, 2.74, 2.77], "Br3–Si(s)": [2.78], "O4–Si(s)": [1.74], "O5–Si(s)": [1.66], "Si7–Si(s)": [2.35], "Cl8–Si(s)": [2.43]}, "own_bonds_Å": {"Mo1–Br2": 2.5, "Mo1–O4": 1.86, "Mo1–O5": 1.98, "Br3–Si7": 2.72, "Cl6–Si7": 2.06, "Si7–Cl8": 2.48, "Si7–Cl9": 2.05}, "bader_charge_e": -2.49, "bader_charges_e": {"Mo1": 1.36, "Br2": -0.42, "Br3": -0.52, "O4": -1.23, "O5": -1.33, "Cl6": -0.72, "Si7": 1.71, "Cl8": -0.64, "Cl9": -0.7}, "work_function_eV": {"clean": 4.58, "with_it": 5.56}, "d_band_centre_of_the_bonded_atoms_when_clean_eV": -0.28, "largest_move_of_a_slab_atom_Å": 0.73, "wavenumbers_cm-1": "158i 26 34 42 51 62 69 93 98 102 106 133 153 154 175 176 215 215 240 255 259 489 494 520 568 650 664", "structure_Å": "Mo1 0.00 0.00 1.28; Br2 1.19 -1.76 2.58; Br3 -2.65 2.23 2.24; O4 0.66 1.67 1.75; O5 -1.67 -1.00 1.68; Cl6 -5.30 4.35 2.97; Si7 -5.36 2.38 2.36; Cl8 -7.84 2.43 2.17; Cl9 -5.41 1.04 3.91; Mo(s) -0.60 0.35 -1.16; Si(s) 1.86 -0.58 -0.38; Si(s) -2.26 -1.11 0.14; Si(s) 0.75 2.39 0.18; Si(s) -1.60 2.70 -0.29; Si(s) -5.32 1.96 0.05; Si(s) -7.87 2.64 -0.26"}}, "notes": ["SiBrCl3* is taken as it lands from the gas, with no full bond from its Si to the slab. A form with one may be much lower, and may be the one in which it lands on another face.", "Past the top further bonds part, to give MoO2Br* + SiBrCl2* + Cl*, so the path doesn't end at the equation's products, and any backward rate follows only from detailed balance."], "doubts": ["Some of these results are doubtful; see the notes after them."], "notes_on_the_results": {"doubts": ["MoO2Br* moves distant atoms of the slab by up to 0.41 Å, so its energy may include a change of the face itself."]}, "run_times": ["a search for a fragment's poses with the learned potential PET-MAD (89 atoms): 1,101 s on 16 vCPUs (AMD EPYC).", "a search for a step's saddles with the learned potential PET-MAD (93 atoms): 2,488 s on 16 vCPUs (AMD EPYC).", "rev-vdW-DF2 search for a saddle and its ends in our DFT code, with the learned potential PET-MAD choosing the steps, 3 runs (93 atoms): 444 to 1,242 s each on 16 vCPUs (AMD EPYC).", "rev-vdW-DF2 relaxation of a slab in our DFT code (84 atoms): 23 s on 16 vCPUs (AMD EPYC).", "rev-vdW-DF2 single point on a slab in our DFT code, with a search for lower electronic states, 3 runs (84 to 93 atoms): 16 to 302 s each on 16 vCPUs (AMD EPYC).", "r²SCAN+rVV10 single point on a slab in our DFT code, with a search for lower electronic states, 2 runs (84 to 93 atoms): 92 to 127 s each on 16 vCPUs (AMD EPYC).", "optB88-vdW single point on a slab in our DFT code, with a search for lower electronic states, 2 runs (84 to 93 atoms): 29 to 46 s each on 16 vCPUs (AMD EPYC).", "RPBE single point on a slab in our DFT code, with a search for lower electronic states, 2 runs (84 to 93 atoms): 34 to 41 s each on 16 vCPUs (AMD EPYC).", "searches for saddles and their ends with a learned potential, and not DFT (93 atoms): 30 s on one shared H100.", "rev-vdW-DF2 force constants of an adsorbate by finite differences in our DFT code, 2 runs (93 atoms): 300 to 417 s each on 16 vCPUs (AMD EPYC)."]}